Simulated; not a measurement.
{"formula": "La3GaO6", "space_group": "Cmc2_1", "property": "point defect", "of": {"defect": "Ga on La's site", "site": ["La", "8b", 0.1937, 0.3929, 0.0375]}, "method": {"name": "r²SCAN supercell at one k-point, searched from several starting structures in PBEsol, relaxed in VASP, given its energies by single points in our DFT code, corrected for its size, and set against HSE06's band edges", "program": "VASP 6.6.1 for the supercells' structures, with our DFT code for their energies, our DFT code for the band edges and the permittivity, and pydefect 0.10.1 for the correction", "known_error": "This sort of defect wasn't checked systematically, but donors' levels deeper than 0.1 eV were 0.4 eV from measured ones on average, and anion vacancies' 0.6 eV; formation energies were 0.5 eV off for Schottky and Frenkel pairs, nearly all in halides, and a like calculation of neutral oxygen vacancies was 0.8 eV off. All those tests but the oxygen vacancies' had VASP's energies for the supercells, and not our DFT code's. The cells weren't relaxed again in our DFT code, which would usually change the energies only slightly. A capture's relaxation and emission peak are more sensitive to that."}, "notes": ["The remaining notes are on the crystal's structure and ground state.", "The gap in r²SCAN is typically 20 to 30% too narrow, by our tests."], "caution": "Some of these results are doubtful; see the notes after them.", "values": {"host_band_gap_eV": 5.48, "stable_charges": [2, 0, -2], "further_charges_may_be_stable": true, "transition_levels": [{"charges": "+2/0", "above_valence_band_eV": 1.32, "below_conduction_band_eV": 4.16}, {"charges": "0/-2", "above_valence_band_eV": 3.87, "below_conduction_band_eV": 1.61}], "formation_energy_with_fermi_level_at_valence_band_top_eV": {"+2": null, "+1": 0.81, "0": 1.92, "-1": 5.87, "-2": 9.66}, "formation_energy_with_fermi_level_in_mid_gap_eV": 1.92, "growth_for_these_energies": {"favours_the_defect": "most", "chemical_potentials_from_elements_at_0_K_eV": {"Ga": 0.0, "La": -3.65}, "in_equilibrium_with": ["solid La₄Ga₂O₉ from the Materials Project"]}, "opposite_growth": {"chemical_potentials_from_elements_at_0_K_eV": {"Ga": 0.0, "La": -3.41}, "in_equilibrium_with": ["solid La₂O₃ from the Materials Project"], "adds_to_formation_energy_eV": 0.25}, "capture_of_a_carrier": {"charge_before": -2, "captures": "hole", "zero_phonon_line_eV": 3.79, "relaxation_energy_eV": 1.34, "mean_phonon_energy_meV": 45, "huang_rhys_factor": null, "classical_barrier_to_nonradiative_capture_eV": null, "emission_peak_if_radiative_eV": 2.45, "emission_width_at_300_K_eV": 0.69}}, "structure": {"cell": {"a": 9.404, "b": 11.829, "c": 5.684}, "sites": [["La", "4a", 0, 0.1053, 0], ["La", "8b", 0.1937, 0.3929, 0.0375], ["Ga", "4a", 0, 0.3085, 0.5752], ["O", "4a", 0, 0.286, 0.2537], ["O", "4a", 0, 0.4547, 0.6992], ["O", "8b", 0.1516, 0.2402, 0.7365], ["O", "8b", 0.159, 0.0114, 0.2719]], "relaxed_in": "r²SCAN", "starting_structure": "a calculated one from the Materials Project"}, "ground_state": {"method": "r²SCAN", "program": "our DFT code", "energy_above_hull_meV_per_atom": 0, "magnetic_order": "none"}, "notes_on_the_results": {"notes": ["Charges from +2 to −2 were calculated, in a supercell of 60 atoms whose images lie 9.5 Å apart. There, at one mean-value k-point, away from Γ, VASP relaxed 21 defect structures with PBEsol, and then, with r²SCAN, the best at each charge that the defect held. A relaxation stops, often at its first step in the second functional, once it is predicted to gain under 4 meV more in the first or 8 meV in the second, and that gain is counted. One that runs out of steps may have up to 50 meV left. The size correction (after Kumagai and Oba) uses a static permittivity of 16.4 to 18.5 by axis. Of two sites it is on the one that is lowest at a charge of 0, by 0.78 eV in PBEsol. Its other charges were started only there, and on another site its levels may differ.", "Aligned by the mean electrostatic potential, HSE06's valence-band top lies 0.68 eV below r²SCAN's, and its conduction-band bottom 0.35 eV above r²SCAN's, whose gap is 4.45 eV with the supercell's settings. Unless it is said below, a deep level stays put while those edges move, so its depth changes by that edge's shift.", "The formation energies and levels are from single points in our DFT code with r²SCAN, at the same k-point, on the structures that VASP relaxed: the perfect cell's and the defect's at charges of +2, +1, 0, −1 and −2. The elements' energies are our DFT code's too, as the chemical potentials are. The structures, the spins, the orbitals that decide which states count and the relaxation that follows a capture are VASP's. So are r²SCAN's own gap and band edges above, and the energy by which the perfect crystal traps a carrier, which therefore compares only roughly with the energies here.", "The level (+2/0) takes more than one electron at once (negative U), and there the charge +1 lies 0.21 eV higher. The level (0/−2) takes more than one electron at once, but there the charge −1 lies 0.08 eV higher, so near that a negative U isn't shown.", "At a charge of 0, it has 5 O at 1.89 to 2.16 Å, where La had 7 O at 2.34 to 2.75 Å (of which 2 O are now 3.41 to 3.58 Å away), and lies 0.6 Å off the site. At a charge of +2, it has 4 O at 1.84 to 1.92 Å, where La had 7 O at 2.34 to 2.75 Å (of which 3 O are now 2.60 to 3.63 Å away), and lies 0.8 Å off the site, and one O atom has moved 1.3 Å towards the defect's site, and two O have formed a bond of 1.50 Å. At a charge of −2, it has 3 O at 2.14 to 2.17 Å, where La had 7 O at 2.34 to 2.75 Å (of which 4 O are now 3.00 to 3.45 Å away), and lies 0.4 Å off the site, and one O atom has moved 0.8 Å away from the defect's site.", "At a charge of −2 the defect can capture a hole from the valence-band top, which frees 3.79 eV. The atoms then move, by 4.2 amu^½ Å in mass-weighted distance, and give 1.34 eV to phonons, so the emission peaks at 2.45 eV. Of that relaxation, 0.33 eV is the correction for the cell's size, mostly for the ions' polarisation beyond it. The motion and its forces are only those within the cell. By the forces that set off that motion, the phonons' mean energy is 45 meV. That makes the band 0.58 eV wide at half its height in the cold, and 0.69 eV at 300 K. The classical barrier to capture and the Huang–Rhys factor are too sensitive to the small forces that were left on the initial structure to be given. Any error in HSE06's gap passes into these energies. This capture is at the level (−1/−2), 3.79 eV above the valence-band top and 1.69 eV below the conduction-band bottom. That isn't among the levels above, since the state at a charge of −1 misses being stable by 0.08 eV where it comes nearest. In that state, with one unpaired electron and 51% of the atoms' spin on one Ga, it has 3 O at 1.92 to 1.98 Å, where La had 7 O at 2.34 to 2.75 Å (of which 4 O are now 2.86 to 3.50 Å away), and lies 0.6 Å off the site. Stiff modes rule the phonons' mean energy, so a Huang–Rhys factor made from it would be a lower bound. The hole is taken from its band's edge, though by this method it first traps itself in this crystal, by 0.64 eV, which would lower the zero-phonon line by as much. In our tests in GaN, this method's emission peaks were 0.15 to 0.9 eV too low.", "Much of the conduction-band bottom lies on La, whose 4f levels r²SCAN misplaces, so the defect's levels are less sure than usual.", "O₂ is taken as no richer than at 1000 K and 1 bar, and all else is at 0 K. With the Fermi level near enough to the valence-band top, or less than 0.65 eV below the conduction-band bottom, its energy is below zero, so it would form until it had pushed the Fermi level back.", "By this method, but for the move of the valence-band top to HSE06's, the last hole at a charge of +2 is bound hardly more deeply, if at all, than one that traps itself in the perfect crystal, which gains 0.64 eV with its self-interaction avoided. So it may belong or pass to the host, and that charge may not be stable. An electron that might trap itself beside it wasn't sought. This Ga has no valence electron left to give once the defect's charge is 0, so at +2 the further holes are on the host's atoms. Only the nearest neighbours are listed, so longer bonds may be left out. HSE06 often makes so wide a gap too narrow, by a few tenths of an eV or, in the widest, by over 2 eV, so levels may lie further from one edge or both than is given, and one just inside the true gap may be missed. The edges' error also passes into the formation energies of charged states, and of those with a shallow or localised carrier.", "With two or more holes, this defect may have a lower structure than the search found, since the atoms around it can then bond or move in more ways than were tried. So the values that this is likeliest to change aren't given, and the others are for the structures that were found."]}, "run_times": {"this_property": ["Our DFT code, r²SCAN single point, 7 runs: from 17 s (20 atoms, 32 k-points) to 38 s (60 atoms, 1 k-point, spin-polarised, charged cell) on 4 vCPUs, summing to 2.9 min.", "Our DFT code, HSE06 single point with band energies (20 atoms, 16 k-points, bands at 1 k-point): 1.8 min on 16 vCPUs (AMD EPYC).", "Our DFT code, r²SCAN single point with band energies (20 atoms, 54 k-points, bands at 4 k-points): 24 s on 4 vCPUs (AMD EPYC).", "Our DFT code, r²SCAN DFPT Γ-point phonons, permittivity and Born charges with their ground state (20 atoms, 32 k-points, further k-points of its own for the field's response): 55 s on 16 vCPUs (AMD EPYC).", "pydefect, finite-size charge corrections, 22 runs: 2 to 3 s each on 4 vCPUs, summing to 47 s.", "Its runs, timed or not, include those on the perfect crystal, and any on an element, but not those behind its hull of competing phases."]}}